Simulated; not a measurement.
{"formula": "Sr2Ti3O8", "space_group": "C2/m", "property": "shifts of the vibrations at Γ with pressure", "method": {"name": "harmonic modes at Γ, from force constants by perturbation theory in r²SCAN, in cells with 2% less and more volume, with the shape and atoms relaxed", "program": "The DFT code, with our own scripts for the modes and their slopes", "known_error": "In our tests on 14 insulators without moments, half of 62 measured slopes, all under 10 cm⁻¹ per GPa, were met within 0.4, and nine in ten within 1.1."}, "notes": ["A Grüneisen parameter is −d ln ν/d ln V, and a slope is that times the frequency over the bulk modulus, both at zero pressure and 0 K.", "Under 50 cm⁻¹ neither a Grüneisen parameter nor a slope counts as a value, since a small error in the forces can change them much.", "In our tests, two codes' Grüneisen parameters differed by up to 0.15 for lines above 170 cm⁻¹, and mostly by up to 0.4 for those from 90 to 150, and none under 90 was compared. For a line near 90 cm⁻¹ that pressure softens fast, they were −5.9 and −4.4.", "Polar modes are taken at their transverse frequencies.", "The cell's angles change too, so the axes' changes needn't add up to the volume's.", "Wavevectors q are in the reciprocal axes of the conventional cell.", "The remaining notes are on the crystal's structure and ground state.", "In a wide-gap oxide of Ti, V, Nb, Ta, Mo or W, the gap in r²SCAN is typically 0 to 15% below the measured edge of absorption, by our tests."], "caution": "Some of these results are doubtful; see the notes after them.", "structure": {"cell": {"a": 11.724, "b": 6.137, "c": 5.12, "beta": 110.07}, "sites": [["Sr", "4i", 0.2758, 0, 0.832], ["Ti", "2a", 0, 0, 0], ["Ti", "4h", 0, 0.2652, 0.5], ["O", "4i", 0.0947, 0, 0.3994], ["O", "4i", 0.3988, 0, 0.5316], ["O", "8j", 0.0961, 0.2176, 0.8861]], "relaxed_in": "r²SCAN", "starting_structure": "a calculated one, made by putting other elements into a structure from the Materials Project or the Crystallography Open Database and relaxing it with the learned potential PET-OMat"}, "values": {"highest_mode_slope_cm-1_per_GPa": 4.9, "highest_mode_gruneisen_parameter": 0.93, "least_gruneisen_parameter_of_modes_from_50_cm-1": 0.71, "modes": [{"frequency_cm-1": 48, "symmetry": "Bg", "allowed_in": "Raman", "gruneisen_parameter": null, "slope_cm-1_per_GPa": null, "kinetic_energy_and_motion": "Ti 84%; stretches Ti–O"}, {"frequency_cm-1": 69, "symmetry": "Au", "allowed_in": "infrared", "gruneisen_parameter": 30.8, "slope_cm-1_per_GPa": 16.2, "kinetic_energy_and_motion": "Ti 65%, O 31%; stretches Ti–O"}, {"frequency_cm-1": 106, "symmetry": "Bu", "allowed_in": "infrared", "gruneisen_parameter": 7.5, "slope_cm-1_per_GPa": 6.1, "kinetic_energy_and_motion": "Ti 87%"}, {"frequency_cm-1": 143, "symmetry": "Bg", "allowed_in": "Raman", "gruneisen_parameter": 1.1, "slope_cm-1_per_GPa": 1.1, "kinetic_energy_and_motion": "Sr 77%"}, {"frequency_cm-1": 147, "symmetry": "Ag", "allowed_in": "Raman", "gruneisen_parameter": 1.8, "slope_cm-1_per_GPa": 2.1, "kinetic_energy_and_motion": "Sr 98%"}, {"frequency_cm-1": 153, "symmetry": "Au", "allowed_in": "infrared", "gruneisen_parameter": 1.7, "slope_cm-1_per_GPa": 2.0, "kinetic_energy_and_motion": "Sr 52%, O 38%"}, {"frequency_cm-1": 155, "symmetry": "Ag", "allowed_in": "Raman", "gruneisen_parameter": 2.2, "slope_cm-1_per_GPa": 2.6, "kinetic_energy_and_motion": "Sr 98%"}, {"frequency_cm-1": 165, "symmetry": "Bu", "allowed_in": "infrared", "gruneisen_parameter": 2.1, "slope_cm-1_per_GPa": 2.7, "kinetic_energy_and_motion": "Sr 51%, Ti 38%"}, {"frequency_cm-1": 186, "symmetry": "Bu", "allowed_in": "infrared", "gruneisen_parameter": 4.34, "slope_cm-1_per_GPa": 6.2, "kinetic_energy_and_motion": "O 54%, Sr 25%, Ti 22%; stretches Ti–O"}, {"frequency_cm-1": 198, "symmetry": "Bu", "allowed_in": "infrared", "gruneisen_parameter": 2.49, "slope_cm-1_per_GPa": 3.8, "kinetic_energy_and_motion": "O 51%, Sr 28%, Ti 21%"}, {"frequency_cm-1": 223, "symmetry": "Bg", "allowed_in": "Raman", "gruneisen_parameter": 1.67, "slope_cm-1_per_GPa": 2.9, "kinetic_energy_and_motion": "O 82%"}, {"frequency_cm-1": 250, "symmetry": "Ag", "allowed_in": "Raman", "gruneisen_parameter": 0.84, "slope_cm-1_per_GPa": 1.6, "kinetic_energy_and_motion": "O 99%"}, {"frequency_cm-1": 285, "symmetry": "Au", "allowed_in": "infrared", "gruneisen_parameter": 2.03, "slope_cm-1_per_GPa": 4.4, "kinetic_energy_and_motion": "Ti 65%, O 33%"}, {"frequency_cm-1": 307, "symmetry": "Bg", "allowed_in": "Raman", "gruneisen_parameter": 0.81, "slope_cm-1_per_GPa": 1.9, "kinetic_energy_and_motion": "Ti 62%, O 30%"}, {"frequency_cm-1": 308, "symmetry": "Bu", "allowed_in": "infrared", "gruneisen_parameter": 1.28, "slope_cm-1_per_GPa": 3.0, "kinetic_energy_and_motion": "O 94%"}, {"frequency_cm-1": 309, "symmetry": "Au", "allowed_in": "infrared", "gruneisen_parameter": 0.86, "slope_cm-1_per_GPa": 2.0, "kinetic_energy_and_motion": "O 91%"}, {"frequency_cm-1": 338, "symmetry": "Bu", "allowed_in": "infrared", "gruneisen_parameter": 1.28, "slope_cm-1_per_GPa": 3.3, "kinetic_energy_and_motion": "O 79%, Ti 16%"}, {"frequency_cm-1": 362, "symmetry": "Bg", "allowed_in": "Raman", "gruneisen_parameter": 0.86, "slope_cm-1_per_GPa": 2.4, "kinetic_energy_and_motion": "O 77%, Ti 23%"}, {"frequency_cm-1": 369, "symmetry": "Ag", "allowed_in": "Raman", "gruneisen_parameter": 1.33, "slope_cm-1_per_GPa": 3.8, "kinetic_energy_and_motion": "O 93%; stretches Ti–O"}, {"frequency_cm-1": 381, "symmetry": "Bg", "allowed_in": "Raman", "gruneisen_parameter": 1.52, "slope_cm-1_per_GPa": 4.4, "kinetic_energy_and_motion": "O 96%; stretches Ti–O"}, {"frequency_cm-1": 393, "symmetry": "Ag", "allowed_in": "Raman", "gruneisen_parameter": 1.1, "slope_cm-1_per_GPa": 3.3, "kinetic_energy_and_motion": "O 69%, Ti 30%"}, {"frequency_cm-1": 421, "symmetry": "Bg", "allowed_in": "Raman", "gruneisen_parameter": 1.71, "slope_cm-1_per_GPa": 5.5, "kinetic_energy_and_motion": "O 95%; stretches Ti–O"}, {"frequency_cm-1": 421, "symmetry": "Au", "allowed_in": "infrared", "gruneisen_parameter": 1.09, "slope_cm-1_per_GPa": 3.5, "kinetic_energy_and_motion": "O 93%; stretches Ti–O"}, {"frequency_cm-1": 422, "symmetry": "Bu", "allowed_in": "infrared", "gruneisen_parameter": 1.01, "slope_cm-1_per_GPa": 3.3, "kinetic_energy_and_motion": "Ti 58%, O 41%"}, {"frequency_cm-1": 438, "symmetry": "Ag", "allowed_in": "Raman", "gruneisen_parameter": 1.03, "slope_cm-1_per_GPa": 3.4, "kinetic_energy_and_motion": "O 64%, Ti 35%"}, {"frequency_cm-1": 471, "symmetry": "Bu", "allowed_in": "infrared", "gruneisen_parameter": 0.89, "slope_cm-1_per_GPa": 3.2, "kinetic_energy_and_motion": "O 97%"}, {"frequency_cm-1": 510, "symmetry": "Au", "allowed_in": "infrared", "gruneisen_parameter": 1.51, "slope_cm-1_per_GPa": 5.9, "kinetic_energy_and_motion": "O 89%; stretches Ti–O"}, {"frequency_cm-1": 531, "symmetry": "Bu", "allowed_in": "infrared", "gruneisen_parameter": 0.99, "slope_cm-1_per_GPa": 4.0, "kinetic_energy_and_motion": "O 54%, Ti 45%; stretches Ti–O"}, {"frequency_cm-1": 537, "symmetry": "Ag", "allowed_in": "Raman", "gruneisen_parameter": 0.97, "slope_cm-1_per_GPa": 4.0, "kinetic_energy_and_motion": "O 89%"}, {"frequency_cm-1": 551, "symmetry": "Bg", "allowed_in": "Raman", "gruneisen_parameter": 1.21, "slope_cm-1_per_GPa": 5.1, "kinetic_energy_and_motion": "O 92%; stretches Ti–O"}, {"frequency_cm-1": 586, "symmetry": "Ag", "allowed_in": "Raman", "gruneisen_parameter": 0.85, "slope_cm-1_per_GPa": 3.8, "kinetic_energy_and_motion": "O 88%; stretches Ti–O"}, {"frequency_cm-1": 588, "symmetry": "Bu", "allowed_in": "infrared", "gruneisen_parameter": 0.9, "slope_cm-1_per_GPa": 4.1, "kinetic_energy_and_motion": "O 69%, Ti 31%; stretches Ti–O"}, {"frequency_cm-1": 608, "symmetry": "Bu", "allowed_in": "infrared", "gruneisen_parameter": 1.11, "slope_cm-1_per_GPa": 5.2, "kinetic_energy_and_motion": "O 87%; stretches Ti–O"}, {"frequency_cm-1": 636, "symmetry": "Au", "allowed_in": "infrared", "gruneisen_parameter": 0.75, "slope_cm-1_per_GPa": 3.7, "kinetic_energy_and_motion": "O 96%; stretches Ti–O"}, {"frequency_cm-1": 679, "symmetry": "Ag", "allowed_in": "Raman", "gruneisen_parameter": 0.71, "slope_cm-1_per_GPa": 3.7, "kinetic_energy_and_motion": "O 100%; stretches Ti–O"}, {"frequency_cm-1": 694, "symmetry": "Ag", "allowed_in": "Raman", "gruneisen_parameter": 0.93, "slope_cm-1_per_GPa": 4.9, "kinetic_energy_and_motion": "O 96%; stretches Ti–O"}], "bulk_modulus_GPa": 130, "percent_change_of_axes_for_1_percent_of_volume": {"a": 0.46, "b": 0.33, "c": 0.23}}, "ground_state": {"method": "r²SCAN", "program": "dft", "energy_above_hull_meV_per_atom": 46, "magnetic_order": "none"}, "notes_on_the_results": {"notes": ["The lines at 48 and 69 cm⁻¹ would turn imaginary within the range of volume, so their slopes hold only close to the relaxed crystal.", "Its harmonic spectrum, by frozen waves, has a mode of 30i cm⁻¹ at q = (0, 0, 1/2), so the crystal may distort at 0 K, and all of this is for the undistorted structure."]}, "run_times": {"this_property": ["r²SCAN relaxation in a fixed cell, 7 runs (13 atoms, 216 k-points): from 13 s (2 steps) to 20 s (5 steps) on 16 vCPUs, summing to 1.9 min.", "r²SCAN DFPT Γ-point phonons with their ground state, 3 runs (13 atoms, 60 k-points): 19 to 22 s each on 16 vCPUs (AMD EPYC), summing to 60 s.", "Together these used 46 vCPU-minutes."]}}